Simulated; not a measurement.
{"formula": "PtAuIn4", "space_group": "P4/mmm", "property": "relaxed structure and formation energy", "method": {"name": "r²SCAN", "program": "dft", "known_error": "On alloys and other crystals with few anions or none in our tests, it missed measured formation enthalpies by 0.05 eV per atom and volumes by 1.5% on average. Its competing phases and elements may have used any of our builds. Put on one zero, their energies agreed within 0.13 meV per atom in nine of ten, but about one magnetic run in fifty ended in another state."}, "notes": ["A learned potential took the relaxation's first steps, and DFT finished it. No distortion of lower symmetry was looked for, except any that an order of spins or orbitals brings, so the crystal may be unstable against one.", "The values with spin–orbit coupling rest on a further run, with no atom moved. All the others leave it out.", "The hull is built from a list of measured and predicted phases of these elements, in the same method. Most of those were relaxed by a learned potential and then loosely by DFT, which in a few left the potential's cell as it was.", "In our tests the cohesive energies of 22 transition metals missed by 0.4 eV per atom on average, and a compound carries its elements' errors in proportion.", "The states at the Fermi level are averaged over about 0.1 eV.", "The formation energy is relative to fcc Pt, fcc Au and tetragonal In.", "Our list of phases has no other structure of this formula, so none was compared."], "structure": {"cell": {"a": 4.575, "c": 6.502}, "sites": [["Pt", "1a", 0, 0, 0], ["Au", "1d", 0.5, 0.5, 0.5], ["In", "4i", 0, 0.5, 0.2421]], "relaxed_in": "r²SCAN", "before_relaxation": {"source": "a calculated one from the Alexandria database", "space_group": "P4/mmm", "cell": {"a": 4.619, "c": 6.593}, "sites": [["Pt", "1a", 0, 0, 0], ["Au", "1d", 0.5, 0.5, 0.5], ["In", "4i", 0, 0.5, 0.2424]]}}, "values": {"formation_energy_eV_per_atom": -0.465, "energy_above_hull_meV_per_atom": 1, "cohesive_energy_eV_per_atom": 3.58, "band_gap_eV": 0.0, "states_at_fermi_level_per_eV_per_atom": 0.33, "unenhanced_sommerfeld_coefficient_mJ_per_K2_per_mol_of_atoms": 0.79, "density_g_per_cm3": 10.39, "volume_Å3_per_atom": 22.68, "magnetic_order": "none", "formation_energy_with_spin_orbit_eV_per_atom": -0.467, "band_gap_with_spin_orbit_eV": 0.0, "states_at_fermi_level_with_spin_orbit_per_eV_per_atom": 0.34, "dimensions_of_bonding": 3, "is_polar": false, "nearest_neighbours_Å": {"Pt–In": 2.78, "Au–In": 2.84}, "neighbours": {"Pt": "8 In at 2.78 Å [cube]", "Au": "8 In at 2.84 Å [cube]", "In": "2 Pt at 2.78 Å, 2 Au at 2.84 Å and 6 In (1 at 3.15, 4 at 3.23 and 1 at 3.35 Å)"}, "lowest_mixture_of_other_formulas": [{"formula": "PtAu2In6", "space_group": "Immm", "share_of_atoms": 0.75, "formation_energy_eV_per_atom": -0.419, "structure_is_by_analogy": true}, {"formula": "PtIn2", "space_group": "Fm-3m", "share_of_atoms": 0.25, "formation_energy_eV_per_atom": -0.608, "structure_is_from": "the Materials Project"}], "energy_above_that_mixture_meV_per_atom": 1}, "notes_on_the_results": {"notes": ["The relaxed crystal is itself among the listed phases, one from Alexandria.", "No lower state came from starting with parallel spins."]}, "run_times": {"relaxation_and_ground_state": ["The learned potential PET-MAD, first guess at the structure, which DFT may not use (6 atoms): 11 s on 4 vCPUs (AMD EPYC).", "r²SCAN single point, 5 runs (6 atoms): from 6 s (256 k-points, light settings) to 12 s (256 k-points, spin-polarised, light settings) on 4 vCPUs (AMD EPYC), summing to 46 s.", "r²SCAN relaxation (6 atoms, 256 k-points, 4 steps): 13 s on 4 vCPUs (AMD EPYC).", "r²SCAN single point with band energies (6 atoms, 360 k-points, bands at 157 k-points): 14 s on 4 vCPUs (AMD EPYC).", "r²SCAN single point with density of states (6 atoms, 245 k-points, 1,960-point k-mesh for the density of states): 13 s on 4 vCPUs (AMD EPYC).", "r²SCAN+SOC single point with density of states (6 atoms, 245 k-points, 1,960-point k-mesh for the density of states): 18 s on 16 vCPUs (AMD EPYC).", "Together these used 11 vCPU-minutes."]}}